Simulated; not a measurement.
{"film": "amorphous Ga–Zn oxide (Ga:Zn = 5:1)", "defect": "one H in an oxygen vacancy", "method": "Plane-wave PAW DFT in VASP 6.6.1, with the potentials In_d, Ga_d_GW, Zn, O and H, at 450 eV, in a periodic amorphous cell of about 72 metal atoms, made self-consistent at the one k-point (¼, ¼, ¼). Each run begins with a rough one in PBEsol, which in a charged cell gives a BRMIX warning, as it starts from neutral atoms. Every run is a single point at a structure that r²SCAN relaxed in our DFT code, in a cell that a learned potential had quenched. A defect's structure is a minimum from a search about one site. It needn't be the lowest there, nor its charge the stable one. The cell has one defect for about 100 O, and a uniform background cancels any charge. Its O are matched to the perfect film's by the least movement, which also names any vacant site, and a distance from the defect is from the nearest of that site and its H. r²SCAN and LAK are meta-GGAs, and HSE06 is a screened hybrid. A hyperfine coupling, as ESR or ENDOR sees it, is between the cell's one unpaired electron and a nucleus, with the atoms at rest, scalar relativity and no spin–orbit coupling. It has an isotropic (Fermi contact) part and a dipolar one, and its principal values include both. The core's polarisation is included for O, and left out for the metals. The nuclear g-factors are 5.586 for ¹H, −0.758 for ¹⁷O, 1.231 for ¹¹⁵In, 1.344 for ⁶⁹Ga and 0.350 for ⁶⁷Zn, from PySCF's table. An atom's spin is that within its own sphere, so the atoms' spins add up to less than one, and H's small sphere holds only about 37% of a neutral H atom's. The spread is the share of the atoms over which the spin lies, by the participation ratio of their spins' sizes. The pattern's standard deviation is that in field of all the ESR lines together, resolved splittings included, from the couplings of all the cell's In, Ga and H, taken as those isotopes, over all directions, at a g of 2 and in a much greater field. It isn't one line's width, and where one nucleus gives most of it, ESR may see separate lines. In, Ga and Zn count as bonded to O within 2.65, 2.35 and 2.5 Å, and to H within 2.45, 2.2 and 2.25, and H to O within 1.3.", "film's_making": "The film is modelled by 8 cubic, periodic and stoichiometric cells of 174 atoms, with no surface and no hydrogen of their own. A learned potential cooled each from a melt, at 10 K/ps from 1,900 to 700 K, at no pressure. r²SCAN relaxed the cells to zero pressure, though a cube keeps a shear stress of about 1 GPa, and aged them: it put a vacancy (neutral, and +2) or a proton at each O, or a hydride beside each metal atom, relaxed, undid that and relaxed again, and kept any form that was over 0.04 eV lower with no O–O or metal–metal bond. A wider search can still find lower ones. A sputtered or ALD film isn't made so, and its structure may differ.", "known_errors": "Such a form is almost never the stable one, and many sites have none. Of about 2,100, 99% lay over the mean of the two neighbouring charges in HSE06, and a neutral H atom by 1.7 to 3.2 eV. In eight small radicals in r²SCAN, each element's largest principal values were on average within 3% of those of PySCF with all electrons. In another, whose spin lies in a p orbital of O, r²SCAN's isotropic part there was 50% too large, and HSE06's 4%. At a Zn with spin in its d shell, the core's term that is left out can exceed the isotropic coupling. In six defects' cells in r²SCAN, four k-points moved the largest isotropic coupling by at most 3%, though in three the gap closed, so a larger cell, which wasn't tried, might not hold the electron so. LAK's and HSE06's values are at r²SCAN's structure, and would differ at their own. No second code has repeated a film.", "lab_check": "Against the largest principal values at ten nuclei, of interstitial Zn in ZnSe, H in CaF₂, muonium in MgO and the radicals ZnH, GaO and InO, HSE06's median miss was 5%, with eight within 30%, which passes our bars of 15% and three quarters. r²SCAN's was 5%, and LAK's 6%. But the only Ga and In among them, in GaO and InO, were 46 and 68% too small in HSE06, 30 and 44% in r²SCAN, and 10 and 12% in LAK. We found no measured coupling of a vacancy, or in a film.", "series": "Hyperfine couplings: single H atoms in oxygen vacancies in amorphous Ga–Zn oxide (Ga:Zn = 5:1)", "cell": {"name": "cell 3, site 145", "atoms_with_no_defect": "Ga60 Zn12 O102", "side_Å": 12.83, "film's_density_g/cm³": 5.2}, "charge": "0", "hydrogen_is": "H on metal", "metals_about_the_vacant_site_in_the_perfect_film": "Ga3", "electrons": "one more than O²⁻, OH⁻, H⁻ and H₂ need", "spin's_spread": {"r²SCAN": 0.04, "LAK": 0.039, "HSE06": 0.036}, "atom_with_the_most_spin_in_its_sphere": {"r²SCAN": "Ga 3", "LAK": "Ga 3", "HSE06": "Ga 3"}, "nuclei,_which_are_any_H_and_the_atoms_with_the_most_spin_or_contact_density": [{"nucleus": "¹H of atom 173", "neighbours_(and_how_many_O_each_metal_has)": "Ga at 1.55 Å (3 O), Ga at 2.18 Å (3 O); nearest O at 2.46 and 2.74 Å", "spin_in_s,_p_and_d": {"r²SCAN": "0.029 0.002 0.000", "LAK": "0.028 0.002 0.000", "HSE06": "0.027 0.002 0.000"}, "isotropic_coupling_MHz": {"r²SCAN": 117, "LAK": 114, "HSE06": 106}, "principal_values_MHz": {"r²SCAN": [110, 112, 128], "LAK": [107, 109, 125], "HSE06": [99, 102, 118]}}, {"nucleus": "⁶⁹Ga of atom 3", "neighbours": "O at 1.86, 1.87 and 1.91 Å; H at 2.18 Å; nearest metal Ga at 3.07 Å", "from_the_defect_Å": 1.7, "in_the_perfect_film": "O at 1.83, 1.84, 1.84 and 1.88 Å; nearest metal Ga at 3.05 Å", "moved_from_there_Å": 0.14, "spin_in_s,_p_and_d": {"r²SCAN": "0.118 0.087 0.006", "LAK": "0.120 0.089 0.005", "HSE06": "0.122 0.090 0.009"}, "isotropic_coupling_MHz": {"r²SCAN": 2352, "LAK": 2393, "HSE06": 2399}, "principal_values_MHz": {"r²SCAN": [2296, 2297, 2464], "LAK": [2332, 2333, 2515], "HSE06": [2341, 2341, 2516]}}, {"nucleus": "⁶⁹Ga of atom 10", "neighbours": "O at 1.88, 1.89, 1.89 and 1.90 Å; nearest metal Ga at 2.96 Å", "from_the_defect_Å": 2.02, "in_the_perfect_film": "O at 1.92, 1.93, 1.93, 1.95 and 1.97 Å; nearest metal Ga at 2.72 Å", "moved_from_there_Å": 0.07, "spin_in_s,_p_and_d": {"r²SCAN": "0.028 0.022 0.010", "LAK": "0.025 0.020 0.010", "HSE06": "0.027 0.024 0.011"}, "isotropic_coupling_MHz": {"r²SCAN": 559, "LAK": 506, "HSE06": 522}, "principal_values_MHz": {"r²SCAN": [540, 542, 597], "LAK": [485, 486, 547], "HSE06": [502, 504, 561]}}, {"nucleus": "¹⁷O of atom 121", "neighbours_(and_how_many_O_each_metal_has)": "Ga at 1.87 Å (3 O), Ga at 1.88 Å (5 O), Ga at 1.95 Å (5 O)", "from_the_defect_Å": 2.82, "in_the_perfect_film": "Ga at 1.84 Å (4 O), Ga at 1.88 Å (5 O), Ga at 1.97 Å (5 O)", "moved_from_there_Å": 0.03, "spin_in_s,_p_and_d": {"r²SCAN": "0.009 0.037 0.000", "LAK": "0.008 0.040 0.000", "HSE06": "0.009 0.036 0.000"}, "isotropic_coupling_MHz": {"r²SCAN": -80.1, "LAK": -78.7, "HSE06": -81.2}, "principal_values_MHz": {"r²SCAN": [-72.4, -72.7, -95.3], "LAK": [-71.0, -71.1, -93.8], "HSE06": [-73.3, -73.7, -96.7]}}, {"nucleus": "¹⁷O of atom 109", "neighbours_(and_how_many_O_each_metal_has)": "Ga at 1.87 Å (4 O), Ga at 1.87 Å (4 O), Ga at 1.89 Å (4 O)", "from_the_defect_Å": 2.83, "in_the_perfect_film": "Ga at 1.86 Å (4 O), Ga at 1.87 Å (4 O), Ga at 1.92 Å (5 O)", "moved_from_there_Å": 0.06, "spin_in_s,_p_and_d": {"r²SCAN": "0.008 0.037 0.000", "LAK": "0.008 0.039 0.000", "HSE06": "0.008 0.035 0.000"}, "isotropic_coupling_MHz": {"r²SCAN": -76.2, "LAK": -74.4, "HSE06": -76.1}, "principal_values_MHz": {"r²SCAN": [-68.1, -68.6, -91.9], "LAK": [-66.4, -66.7, -90.1], "HSE06": [-68.0, -68.6, -91.8]}}, {"nucleus": "⁶⁹Ga of atom 59", "neighbours": "O at 1.82, 1.88 and 1.90 Å; H at 1.55 Å; nearest metal Ga at 2.96 Å", "from_the_defect_Å": 1.55, "in_the_perfect_film": "O at 1.80, 1.82, 1.85 and 1.90 Å; nearest metal Ga at 2.72 Å", "moved_from_there_Å": 0.28, "spin_in_s,_p_and_d": {"r²SCAN": "0.006 0.014 0.008", "LAK": "0.006 0.013 0.008", "HSE06": "0.007 0.016 0.008"}, "isotropic_coupling_MHz": {"r²SCAN": 135, "LAK": 114, "HSE06": 137}, "principal_values_MHz": {"r²SCAN": [117, 122, 166], "LAK": [95, 102, 146], "HSE06": [120, 124, 168]}}, {"nucleus": "⁶⁹Ga of atom 50", "neighbours": "O at 1.83, 1.86, 1.87 and 1.90 Å; nearest metal Ga at 2.97 Å", "from_the_defect_Å": 4.62, "in_the_perfect_film": "O at 1.83, 1.85, 1.87 and 1.90 Å; nearest metal Ga at 2.96 Å", "moved_from_there_Å": 0.03, "spin_in_s,_p_and_d": {"r²SCAN": "0.007 0.005 0.001", "LAK": "0.006 0.005 0.001", "HSE06": "0.006 0.005 0.001"}, "isotropic_coupling_MHz": {"r²SCAN": 132, "LAK": 114, "HSE06": 114}, "principal_values_MHz": {"r²SCAN": [128, 129, 140], "LAK": [110, 111, 122], "HSE06": [110, 110, 122]}}], "ESR_pattern's_standard_deviation_mT": {"whole": {"r²SCAN": 97.2, "LAK": 98.2, "HSE06": 98.6}, "without_the_nucleus_that_adds_most": {"r²SCAN": 24.6, "LAK": 22.1, "HSE06": 22.8}}, "run_times": ["r²SCAN single point with spin, and hyperfine couplings, in VASP (174 atoms): 1,570 s on 16 vCPUs (AMD EPYC).", "LAK single point with spin, and hyperfine couplings, in VASP (174 atoms): 2,851 s on 16 vCPUs (AMD EPYC).", "HSE06 single point with spin, and hyperfine couplings, in VASP (174 atoms): 4,428 s on 32 vCPUs (AMD EPYC)."]}